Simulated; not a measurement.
{"material": "VAu₂ on 3C-SiC(001)", "family": "contacts to silicon carbide", "design": {"semiconductor": "3C-SiC", "face": "(001)", "contact": "VAu2"}, "method": "Our DFT code. The contact is strained by up to 7% to fit the semiconductor's face, in up to eight orientations. For each, the learned potential PET-MAD searches where the two crystals end and how their outer atoms lie. Cells are ranked by its interface energy plus its energy for straining 1 nm of the contact. The lowest four, of those within 0.4 J/m² of the lowest, are relaxed in r²SCAN with PAW at 480 eV. Each alternates semiconductor and contact, with no vacuum and two interfaces, which are searched separately. Unless the face is polar, its barrier is the mean of the two. The electrostatic potential in the semiconductor's middle places the bulk's HSE06 band edges against r²SCAN's Fermi level, and the result is the mean over the cells. A cell's k-mesh is shifted to leave out the zone's centre and its other high-symmetry points, so that r²SCAN's narrow gap holds the Fermi level back less. VASP supplied the edges' small steps from the k-mesh to the true extrema, and the valence edge's rise by spin–orbit coupling.", "check_against_measurements": {"summary": "This method failed its comparison with measurements on such contacts. Against 8 published barriers of cleanly laid or reacted contacts on bare 6H-SiC, it was 0.39 eV off (root mean square), and 0.18 eV too high on average. Seven more, on oxygen-covered 3C-SiC, were 0.71 eV too low. Over all 15, the difference between two contacts was 0.51 eV off, which is worse than the 0.41 eV of predicting none, and had the right sign in only 12 of 23 pairs that differ by 0.2 eV or more. Most compounds, and interface energies, are unchecked. The calculated gaps are 0.11 to 0.14 eV under the measured ones in Hara's thesis (Kyoto University). So these values are this method's, and aren't known to be a real contact's.", "properties": {}}, "no_result": "2 of its 2 searches gave no sound cell, as atoms overlapped or sank too deep into the semiconductor, no metal was left, or their runs were lost.", "run_times": ["structure search with the learned potential PET-MAD, 4 runs (128 to 159 atoms): 687 to 1,134 s each on 16 vCPUs (AMD EPYC)."]}